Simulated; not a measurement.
{"formula": "Rb2Te3", "space_group": "Immm", "property": "spin–orbit splittings at the band edges", "method": {"name": "r²SCAN with spin–orbit coupling", "program": "dft", "known_error": "In our tests on 11 semiconductors with no atom heavier than tellurium, r²SCAN's split-off energies were typically 5% under the measured ones (in Carrier and Wei, arXiv:cond-mat/0403409), while its gaps are usually too narrow, and its spin splittings have had only one test against measurement (Sakano et al., arXiv:1205.3005)."}, "notes": ["The bands, and so the gap, were made self-consistent with spin–orbit coupling, with no atom moved.", "The crystal has an inversion, which with time reversal keeps every level twofold, so no band's spins are split.", "Coordinates of k are in the reciprocal axes of the conventional cell.", "The remaining notes are on the crystal's structure and ground state.", "Without spin–orbit coupling, a narrow gap in r²SCAN+rVV10 of a compound of Sb, Te, Hg or Tl can be too wide as well as too narrow."], "values": {"r²SCAN_gap_without_the_coupling_eV": 0.9, "r²SCAN_gap_with_the_coupling_eV": 0.82, "valence_top_at": "near k = (0, 0.58, 0)", "conduction_bottom_at": "near k = (0, 0.5, 0.01)", "valence_spin_splitting_meV": 0, "valence_spin_splitting_coefficient_α_eV_Å": 0, "conduction_spin_splitting_meV": 0, "conduction_spin_splitting_coefficient_α_eV_Å": 0}, "structure": {"cell": {"a": 4.364, "b": 8.534, "c": 10.484}, "sites": [["Rb", "4i", 0, 0, 0.2905], ["Te", "2b", 0, 0.5, 0.5], ["Te", "4g", 0, 0.2523, 0]], "relaxed_in": "r²SCAN+rVV10", "starting_structure": "a calculated one from the Alexandria database"}, "ground_state": {"method": "r²SCAN+rVV10", "program": "dft", "energy_above_hull_meV_per_atom": 0, "magnetic_order": "none"}, "notes_on_the_results": {"notes": ["Without the coupling, neither edge is a threefold level that lies clear of the other bands, so no split-off energy is given."]}, "run_times": {"this_property": ["r²SCAN single point, 2 runs (5 atoms): 6 s (72 k-points) and 12 s (288 k-points) on 4 vCPUs (Intel Xeon).", "r²SCAN single point with band energies, 3 runs (5 atoms, 135 k-points): from 9 s (bands at 11 k-points) to 26 s (bands at 123 k-points) on 4 vCPUs (Intel Xeon), summing to 50 s.", "r²SCAN+SOC single point with band energies (5 atoms, 80 k-points, with a search for the band edges over many further k-points): 11 s on 16 vCPUs (Intel Xeon).", "Together these used 7.5 vCPU-minutes."]}}